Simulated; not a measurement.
{"formula": "Cs2MnRhH6", "space_group": "P-3m1", "property": "relaxed structure and formation energy", "method": {"name": "r²SCAN", "program": "dft", "known_error": "On magnetic metals in our tests, it missed measured formation enthalpies by 0.08 eV per atom and volumes by 2% on average. Its competing phases and elements may have used any of our builds. Put on one zero, their energies agreed within 0.13 meV per atom in nine of ten, but about one magnetic run in fifty ended in another state."}, "notes": ["A learned potential took the relaxation's first steps, and DFT finished it. No distortion of lower symmetry was looked for, except any that an order of spins or orbitals brings, so the crystal may be unstable against one.", "The hull is built from a list of measured and predicted phases of these elements, in the same method. Most of those were relaxed by a learned potential and then loosely by DFT, which in a few left the potential's cell as it was.", "In our tests the cohesive energies of 22 transition metals missed by 0.4 eV per atom on average, and a compound carries its elements' errors in proportion.", "The formation energy leaves out zero-point energy, which matters with so much hydrogen.", "Our list of phases has no other structure of this formula, so none was compared.", "r²SCAN can give a metal moments that are too large, or that the real one lacks, and can choose the wrong order."], "caution": "Some of these results are doubtful; see the notes after them.", "structure": {"cell": {"a": 6.431, "c": 5.075}, "sites": [["Cs", "2d", "1/3", "2/3", 0.2758], ["Mn", "1a", 0, 0, 0], ["Rh", "1b", 0, 0, 0.5], ["H", "6i", 0.1209, 0.8791, 0.7155]], "relaxed_in": "r²SCAN", "before_relaxation": {"source": "a calculated one, made by putting other elements into a structure from the Materials Project or the Crystallography Open Database and relaxing it with the learned potential PET-OMat", "space_group": "P-3m1", "cell": {"a": 6.482, "c": 5.076}, "sites": [["Cs", "2d", "1/3", "2/3", 0.2721], ["Mn", "1a", 0, 0, 0], ["Rh", "1b", 0, 0, 0.5], ["H", "6i", 0.1187, 0.8813, 0.7189]]}}, "values": {"formation_energy_eV_per_atom": -0.269, "energy_above_hull_meV_per_atom": 45, "cohesive_energy_eV_per_atom": 2.67, "band_gap_eV": 0.0, "states_at_fermi_level_per_eV_per_atom": 0.22, "unenhanced_sommerfeld_coefficient_mJ_per_K2_per_mol_of_atoms": 0.51, "density_g_per_cm3": 3.93, "volume_Å3_per_atom": 18.17, "magnetic_order": "ferrimagnetic", "kind_of_order_is_decided_in_this_method": true, "net_moment_μB_per_formula_unit": 0.99, "dimensions_of_bonding": 3, "is_polar": false, "nearest_neighbours_Å": {"Rh–H": 1.73, "Mn–H": 1.97, "Cs–H": 3.25}, "neighbours": {"Cs": "12 H (3 at 3.25, 6 at 3.26 and 3 at 3.70 Å) [distorted CsH₁₂ anticuboctahedron]", "Mn": "6 H at 1.97 Å and 2 Rh at 2.54 Å (Rh–Mn–Rh 180°)", "Rh": "6 H at 1.73 Å and 2 Mn at 2.54 Å (Mn–Rh–Mn 180°) [RhH₆ octahedron, angles 84 to 96°]", "H": "1 Rh at 1.73 Å, 1 Mn at 1.97 Å and 4 Cs (1 at 3.25, 2 at 3.26 and 1 at 3.70 Å)"}, "shortest_distances_of_other_pairs_Å": {"Cs–Rh": 3.88, "Cs–Mn": 3.97}, "lowest_mixture_of_other_formulas": [{"formula": "Cs5Rh2H13", "space_group": "Amm2", "share_of_atoms": 0.8, "formation_energy_eV_per_atom": -0.353, "structure_is_from": "our own calculations"}, {"formula": "MnH2", "space_group": "Fm-3m", "share_of_atoms": 0.12, "formation_energy_eV_per_atom": -0.042, "structure_is_by_analogy": true}, {"formula": "Mn3Rh", "space_group": "Pm-3m", "share_of_atoms": 0.08, "formation_energy_eV_per_atom": -0.331, "structure_is_from": "the Materials Project"}], "energy_above_that_mixture_meV_per_atom": 45}, "notes_on_the_results": {"notes": ["The states at the Fermi level are averaged over about 0.1 eV. Its bands overlap so little that this average may be what gives it most of them, so they and the Sommerfeld coefficient are only rough.", "Through its 6 H, Mn shares faces with 2 Rh. Through its 6 H, Rh shares faces with 2 Mn. That count leaves out Cs.", "The formation energy is relative to bcc Cs, antiferromagnetic δ-Mn (lower in r²SCAN than its usual form), fcc Rh and H₂ molecules.", "In its magnetic order, a distortion strains the crystal by up to 0.4% and shifts atoms by up to 0.04 Å, which is averaged out in the structure that is given.", "It has no gap, as the valence and conduction bands overlap, by at least 0.14 eV."]}, "run_times": {"relaxation_and_ground_state": ["r²SCAN single point, 3 runs (10 atoms, spin-polarised): from 14 s (60 k-points) to 20 s (288 k-points, light settings) on 4 vCPUs (Intel Xeon), summing to 51 s.", "r²SCAN single point, 7 runs (spin-polarised): from 9 s (20 atoms, 144 k-points, light settings) to 46 s (20 atoms, 126 k-points, light settings) on 16 vCPUs, summing to 2.6 min.", "r²SCAN relaxation, 3 runs (spin-polarised, 5 steps): from 10 s (10 atoms, 243 k-points) to 23 s (20 atoms, 108 k-points) on 16 vCPUs (AMD EPYC), summing to 49 s.", "r²SCAN single point with band energies, 3 runs (20 atoms, 288 k-points, spin-polarised): from 26 s (bands at 10 k-points) to 68 s (bands at 36 k-points) on 16 vCPUs, summing to 2.2 min.", "Together these used 93 vCPU-minutes."]}}